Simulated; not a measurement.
{"title": "A matched pair for the selective deposition of Mo: MoCl₅, with AcOH as the inhibitor, on Mo(110) and on Si₃N₄", "precursor": "MoCl₅ [molybdenum pentachloride]", "inhibitor": "AcOH [acetic acid]", "co-reactant": "H₂ [hydrogen]", "series": ["Selective deposition: each precursor, after AcOH [acetic acid], on two surfaces. The first is bare Mo(110), and the second is amorphous Si₃N₄ with 4.3 NH₂ and 4.3 NH per nm²", "Selective deposition: MoCl₅ [molybdenum pentachloride], after each inhibitor, on two surfaces. The first is bare Mo(110), and the second is amorphous Si₃N₄ with 4.3 NH₂ and 4.3 NH per nm²", "Selective deposition: MoCl₅ [molybdenum pentachloride], after AcOH [acetic acid], on two surfaces. The first is bare Mo(110), and the second is each member in turn"], "method": "Plane-wave PAW DFT, on periodic slabs. Learned potentials quenched any glass and proposed the poses and paths, and r²SCAN+rVV10 refined the lowest, so it gives the structures, bond lengths and charges. The other functionals' energies are single points on those structures, with hybrids only where the slab has a gap. A lower pose or path may exist, and only a few sorts of first reaction were searched. On a layer those were up to three sorts at what is left of the surface, and one attack on the inhibitor.", "known_errors": "Such calculations failed our test of whether they predict a measured selectivity. A kinetic rule, which we fixed beforehand, turned their energies into a call of growth on one surface, on the other, or with no selectivity. It was right for 22 of 50 published cases (44%), where always saying “no selectivity” is right for 25. Of the 25 selective cases it got 6 and had 3 backwards, and it called 9 of the other 25 selective. Where all the functionals agreed it was right for 19 of 38. On 24 further cases it got 11, as does that same guess. This tests the slabs, the energies and that rule together, and says nothing of any one energy's accuracy. The simpler comparisons of rates that are given here weren't tested themselves, and neither they nor the methods' agreement should be read as a forecast of whether or where a film grows. Each surface is one small, ideal patch, which is taken to stay as it is. A rate is that of the most reactive site that was found, however scarce, so a face with few such sites can seem as reactive as one with many. Steps, grain boundaries, dirt, later reactions, the precursor's decomposition in the gas and the growth of nuclei are left out, so a ratio of first steps' rates isn't a film's selectivity. This method's transition states missed our check against measurements: r²SCAN+rVV10 put 18 of 19, mostly of small molecules on silicon and metals, lower against the gas than experiments do, and was off by 0.38 eV on average (76% of their mean size, or 3.7 decades in a rate at 250 °C), and rev-vdW-DF2 by 0.30 eV (59%). A second check judged r²SCAN+rVV10's mean errors by pass marks that we fixed beforehand. Its measurements are mostly of small molecules, and its desorptions mostly of weakly bound ones, near 200 K. The 55 free-energy barriers to desorption from metals were 22% off, mostly too high, which passes, but is no better than guessing one value for all (rev-vdW-DF2 was 30% off, mostly too low, and misses). Without Au and Ag r²SCAN+rVV10's error is 32%, which would miss. The 31 on bare oxides and graphite were 18% off, which passes (rev-vdW-DF2 was 29% off, and misses). The 20 prefactors of desorption were 1.5 decades off, mostly too high, which only just passes, but is no better than guessing one value for all. The 16 free-energy barriers to a first reaction on metals were 26% off, mostly too low, which misses (rev-vdW-DF2 was 26% off, mostly too low, and misses). The 14 free-energy barriers to a layer's decomposition on metals were 51% off, mostly too high, which misses, and is no better than guessing one value for all (rev-vdW-DF2 was 50% off, and misses). The worst was four times too high, in a perfect layer that left its fragments no free site, and 3 more layers gave no value. The 10 chances that a precursor reacts at a collision were 4.2 decades off, too high in 8, which misses, and is no better than guessing one value for all (rev-vdW-DF2 was 4.0 decades off, too high in 8, and misses). About half of those references are our estimates from the dose that saturates a face, whereas the calculation is for its best site. The 12 chances that H₂ or CH₄ reacts at a collision with a metal were 1.6 decades off, too high in 12, which passes (rev-vdW-DF2 was 1.0 decades off, too high in 10, and passes). The 43 full layers' densities were 27% off, which misses. On metals the outcome was right for 42 of 43 molecules that react on heating, and 18 of 27 that leave whole, which misses. Another 5 of its slowest cases hadn't ended. No rate was checked for a precursor of Mo, Ru or Hf, on a native oxide, or for any precursor on a layer. The Si₃N₄ slab isn't in its lowest form. The values here count from the slab as it was prepared, unless they say otherwise.", "definitions": "Energies are electronic ones, in eV, with no zero-point term. A binding energy, a top and a reaction energy count from the surface and the molecule apart, and are negative where they lie lower. A reaction's top is its highest saddle, or what stands in for one, and its products may lie higher still. Its barrier is that top above the whole molecule's bound state, as it's given. No barrier was searched between that state and the gas or a path's start, so the desorption barrier is taken as the binding's size. A reaction's values are those of the site where its path was followed, and its product may lie lower at another. A table of the fastest reaction's rates takes each method's own fastest at each temperature. But on a layer each reaction's way in from the gas was followed too, and gives the top where it's the harder step. A layer's loss counts from the intact layer, with any co-reactant apart. It's that of one of the better-held molecules, so a weaker one may go sooner, and the last ones later. A method that has no value for it is given r²SCAN+rVV10's in the fates. Those and the uptakes are a freshly dosed layer's, before any co-reactant. A star marks what is bound to the surface, and ·H a molecule or ligand that has taken up a hydrogen.", "rates": {"about": "Rates are by transition-state theory, from each named method's energies on r²SCAN+rVV10's structures, with a value for each temperature. The spread is the range of the methods' logarithms. rev-vdW-DF2 and optB88-vdW are close kin, so their agreement shows little. Gases are ideal, with their translation, rigid rotation, symmetry number and spin. Calculated vibrations are r²SCAN+rVV10's harmonic ones, of the whole molecule and of the surface's light atoms that it engages. A small imaginary one counts as real, and any under 50 cm⁻¹ is raised to that. Vibrations from the clean face are r²SCAN+rVV10's harmonic ones for the same sort of state without the inhibitor, so they leave out any entropy that crowding takes. Estimated vibrations come from a rule of ours, which turns a gas's rigid motions into soft vibrations and is fitted to calculated ones, so their prefactors are only typical ones. On 919 calculated states, most of them outside that fit, it misses the free energy's thermal part by 12% on average (about 13-fold in a rate at 280 °C), and by far more with bulky ligands, so it's shifted to match a like calculated state where there is one. Every site is taken to cover 0.2 nm², to match the calculated one, to ignore its neighbours and to trap each molecule that strikes it while it's empty. Desorption follows from that by detailed balance. “At once” marks a constant over kT/h, about 10¹³ s⁻¹, where this theory fails and no spread is given. A reaction's rate is how fast an unreacted site is converted for good, if that were its only reaction. A product can fall back until its by-product leaves, or until a further step uses it up, which is assumed to take a second. Only the time that a site spends unreacted is counted, so a rate can exceed that step's. A reaction with no barrier, whose product lies below the bound molecule, is taken straight from the gas, with no wait as that molecule, so its rate is an upper limit. A layer's group that leaves as a molecule counts as lost only once it's in the gas. An H atom that splits off an arriving molecule on a metal is assumed not to return. The rate includes the wait for a molecule, so it can't exceed the collisions, and methods that all reach that limit may still differ on the barrier. Tunnelling, other conformers and a weakly bound molecule's free gliding are left out, so the spread isn't the whole error. These are single steps on an ideal face, and not rates of growth.", "celsius": [250, 400, 550], "pressures_Pa": {"inhibitor": 100, "co-reactant": 100}}, "surfaces": {"Mo(110)": {"is": "bare Mo(110)", "work_function_eV": {"r²SCAN+rVV10": 4.74}}, "Si₃N₄": {"is": "amorphous Si₃N₄ with 4.3 NH₂ and 4.3 NH per nm²", "note": "This is one patch of 1.2 nm² of one glass, whose sites differ from each other and from other patches'. Its top has tetrahedra that share an edge, which may be unusually reactive.", "slab's_band_edges_from_the_vacuum_eV": {"r²SCAN+rVV10": {"highest_filled": -4.53, "lowest_empty": -0.76}, "HSE06-D3(BJ)": {"highest_filled": -5.15, "lowest_empty": -0.75}}}}, "precursor_on_the_clean_surfaces": {"Mo(110)": {"cell": "1.12 nm², 64 atoms before the gas, 3×3 k-points and 510 eV", "doubts": ["Some of these results are doubtful; see the notes after them."], "whole_molecule": {"held_by": "4 bonds between its Mo and the face's Mo and 8 bonds between its Cl and the face's Mo", "shortest_distances_Å": {"its Mo to the face's Mo": 2.58, "its Cl to the face's Mo": 2.41}, "its_most_stretched_bond": "Mo–Cl, by 16%", "bader_charge_of_the_bound_molecule_e": -1.8, "binding_energy_eV": {"r²SCAN+rVV10": -6.78, "rev-vdW-DF2": -6.31, "optB88-vdW": -6.23, "spread": "0.55 eV (8%)"}, "vibrations": "calculated", "desorption": {"log10_prefactor_per_second_at_400_C": 17.4, "log10_rate_constant_per_second": {"r²SCAN+rVV10": [-46.6, -32.3, -23.3], "rev-vdW-DF2": [-42.0, -28.8, -20.4], "optB88-vdW": [-41.3, -28.2, -19.9], "spread": [5.3, 4.1, 3.4]}}}, "fastest_reaction_by_r²SCAN+rVV10_at_400_C": {"equation": "MoCl₅ → MoCl₄* + Cl*", "doubts": ["Some of these results are doubtful; see the notes after them."], "sort": "scission of its Mo–Cl bond", "bader_charge_of_the_gas's_atoms_at_its_end_e": -2.19, "reaction_energy_eV": {"r²SCAN+rVV10": -7.56, "rev-vdW-DF2": -6.98, "optB88-vdW": -6.85, "spread": "0.71 eV (9%)"}, "vibrations": "calculated", "notes_on_the_results": {"doubts": ["No barrier was found on the path to its product, so its rate is an upper limit."]}}, "notes_on_the_results": {"doubts": ["The search for poses also met a reacted state (MoCl₅ → MoCl₃* + Cl* + Cl*) at about -7.7 eV in r²SCAN+rVV10, below the bound molecule and every product on the surface that is given. No path to it is given, so the molecule may be held more firmly than these values and rates suggest."]}}, "Si₃N₄": {"cell": "1.16 nm², 105 atoms before the gas, 1×1 k-points and 510 eV", "doubts": ["Some of these results are doubtful; see the notes after them."], "whole_molecule": {"held_by": "1 bond between its Mo and the face's N and 2 hydrogen bonds between its Cl and the face's H", "shortest_distances_Å": {"its Mo to the face's N": 1.88, "its Cl to the face's H": 2.08}, "its_most_stretched_bond": "Mo–Cl, by 10%", "bader_charge_of_the_bound_molecule_e": -0.68, "binding_energy_eV": {"r²SCAN+rVV10": -2.49, "rev-vdW-DF2": -2.27, "optB88-vdW": -2.47, "HSE06-D3(BJ)": -2.83, "spread": "0.56 eV (22%)"}, "vibrations": "calculated", "desorption": {"log10_prefactor_per_second_at_400_C": 18.3, "log10_rate_constant_per_second": {"r²SCAN+rVV10": [-4.3, 0.8, 3.9], "rev-vdW-DF2": [-2.2, 2.4, 5.2], "optB88-vdW": [-4.1, 0.9, 4.1], "HSE06-D3(BJ)": [-7.5, -1.8, 1.9], "spread": [5.3, 4.2, 3.3]}}}, "fastest_reaction_by_r²SCAN+rVV10_at_400_C": {"equation": "N–H* + MoCl₅ → N–MoCl₄* + HCl", "sort": "exchange of its Cl with the face's N–H", "lengths_at_its_top_Å": {"N–H, parting": 3.25, "Mo–Cl, parting": 3.53, "Mo–N, forming": 1.92}, "vibrations": "calculated", "log10_prefactor_per_second_at_400_C": 12.4, "notes_on_the_results": {"doubts": ["At its path's end the HCl has given its proton to another atom, so its desorption energy includes its forming again."]}}, "other_reactions": [{"equation": "MoCl₅ → MoCl₅*, with new covalent bonds", "r²SCAN+rVV10": {"reaction_energy_eV": -1.59}, "notes_on_the_results": {"doubts": ["At 400 °C its product mostly falls back."]}}], "notes_on_the_results": {"doubts": ["One of the face's protons moved to, or well towards, another atom under the bound molecule. The binding includes that, and no barrier to it was searched for."]}}}, "inhibitor_on_the_clean_surfaces": {"Mo(110)": {"cell": "1.12 nm², 64 atoms before the gas, 3×3 k-points and 540 eV", "doubts": ["Some of these results are doubtful; see the notes after them."], "whole_molecule": {"held_by": "1 bond between its C and the face's Mo and 4 bonds between its O and the face's Mo", "shortest_distances_Å": {"its C to the face's Mo": 2.16, "its O to the face's Mo": 2.13}, "its_most_stretched_bond": "C–O, by 20%", "bader_charge_of_the_bound_molecule_e": -1.01, "binding_energy_eV": {"r²SCAN+rVV10": -1.94, "rev-vdW-DF2": -1.69, "optB88-vdW": -1.72, "spread": "0.25 eV (13%)"}, "vibrations": "calculated", "desorption": {"log10_prefactor_per_second_at_400_C": 18.4, "log10_rate_constant_per_second": {"r²SCAN+rVV10": [0.3, 4.4, 6.9], "rev-vdW-DF2": [2.8, 6.3, 8.5], "optB88-vdW": [2.5, 6.1, 8.3], "spread": [2.5, 1.9]}}}, "fastest_reaction_by_r²SCAN+rVV10_at_400_C": {"equation": "AcOH → C₂H₃O* + O* + H*, in which further bonds part too", "sort": "scission of its O–H bond", "lengths_at_its_top_Å": {"O–H, parting": 1.26}, "bader_charge_of_the_gas's_atoms_at_its_end_e": -2.68, "vibrations": "calculated", "log10_prefactor_per_second_at_400_C": 13.2, "notes_on_the_results": {"doubts": ["Bonds other than its own changed too, and the energies include that."]}}, "other_reactions": [{"equation": "AcOH → C₂H₃O₂* + H*, by C–H scission", "doubts": ["Some of these results are doubtful; see the notes after them."], "notes_on_the_results": {"doubts": ["Its reaction energy is that of a lower form of the product, to which no way was calculated."]}}], "notes_on_the_results": {"doubts": ["The bound molecule has a bond far longer than in the gas (C–O, by 20%), so it's only loosely called whole."]}}, "Si₃N₄": {"cell": "1.16 nm², 105 atoms before the gas, 1×1 k-points and 540 eV", "whole_molecule": {"held_by": "1 hydrogen bond between its H and the face's N and 2 hydrogen bonds between its O and the face's H", "shortest_distances_Å": {"its H to the face's N": 1.56, "its O to the face's H": 1.89}, "its_most_stretched_bond": "O–H, by 8%", "bader_charge_of_the_bound_molecule_e": -0.1, "binding_energy_eV": {"r²SCAN+rVV10": -1.02, "rev-vdW-DF2": -0.93, "optB88-vdW": -1.04, "HSE06-D3(BJ)": -1.05, "ωB97M-V": -0.95, "spread": "0.12 eV (12%)"}, "vibrations": "calculated", "desorption": {"log10_prefactor_per_second_at_400_C": 18.0, "log10_rate_constant_per_second": {"r²SCAN+rVV10": [9.0, 11.1, 12.3], "rev-vdW-DF2": [9.9, 11.7, 12.9], "optB88-vdW": [8.9, 10.9, 12.2], "HSE06-D3(BJ)": [8.8, 10.9, 12.1], "ωB97M-V": [9.8, 11.6, 12.8], "spread": [1.1, 0.8, 0.8]}}}, "fastest_reaction_by_r²SCAN+rVV10_at_400_C": {"equation": "NH₂* + AcOH → OAc* + NH₃", "doubts": ["Some of these results are doubtful; see the notes after them."], "sort": "condensation of its O–H with the face's N–H group", "lengths_at_its_top_Å": {"O–H, parting": 1.55, "H–N, forming": 1.07, "Si–O, forming": 2.17}, "reaction_energy_with_the_by_product_in_the_gas_eV": {"r²SCAN+rVV10": -0.68, "rev-vdW-DF2": -0.58, "optB88-vdW": -0.68, "HSE06-D3(BJ)": -0.63, "ωB97M-V": -0.69, "spread": "0.11 eV (16%)"}, "desorption_barrier_of_the_by_product_eV": {"r²SCAN+rVV10": 0.33, "rev-vdW-DF2": 0.28, "optB88-vdW": 0.34, "HSE06-D3(BJ)": 0.29, "ωB97M-V": 0.34, "spread": "0.06 eV (18%)"}, "vibrations": "calculated and estimated", "log10_prefactor_per_second_at_400_C": 13.3, "notes_on_the_results": {"doubts": ["Its top has no imaginary vibration among the atoms that were moved, so it's very flat, or needs more of the face to move."]}}, "other_reactions": [{"equation": "AcOH → OAc* + H*, by O–H scission, opening one of the face's Si–N bonds", "notes_on_the_results": {"doubts": ["At 400 °C its product mostly falls back."]}}]}}, "inhibitor_layers": {"Mo(110)": {"form": "a layer of C₂H₃O and O from AcOH, held by C–Mo and O–Mo bonds (AcOH → C₂H₃O* + O* + ½ H₂)", "doubts": ["Some of these results are doubtful; see the notes after them."], "molecules_in_the_cell": 6, "molecules_per_nm2": 3.9, "height_Å": 3.7, "bonds_to_the_face_of_its_largest_fragment": {"C–Mo": {"for_each_molecule": 2.8, "mean_Å": 2.27}, "O–Mo": {"for_each_molecule": 2.7, "mean_Å": 2.21}}, "share_of_the_face_hidden_from_above": 0.85, "widest_opening_from_above_Å": 1.7, "widest_opening_with_one_missing_Å": 2.7, "energy_of_adding_the_first_eV": {"r²SCAN+rVV10": -3.98, "rev-vdW-DF2": -3.7, "optB88-vdW": -3.73, "spread": "0.28 eV (7%)"}, "loss_by_heat": {"equation": "C₂H₃O* → CH₃* + CO*", "doubts": ["An acid's layer on a metal may also decompose by C–O or C–H scission, which wasn't searched, and so may go far sooner than this.", "Some of these results are doubtful; see the notes after them."], "vibrations": "calculated and estimated", "notes_on_the_results": {"doubts": ["By r²SCAN+rVV10 at 400 °C its product mostly falls back, so its rate of crossing is an upper limit on its decomposing by this path.", "In C₂H₃O* → CH₃* + CO* nothing was followed to the gas. Its products lie where the path ended, which may be far above their lowest places. So the molecule may decompose nearly as fast as it crosses that top."]}}, "loss_by_H₂": {"equation": "C₂H₃O* + H₂ → C₂H₄O + H*", "doubts": ["Some of these results are doubtful; see the notes after them."], "vibrations": "calculated", "notes_on_the_results": {"doubts": ["The layer is crowded, in that its weakest molecule gains 1.1 eV less than a lone one in r²SCAN+rVV10. Any one molecule's loss can relieve that, so a fast loss may only thin the layer."]}}, "notes_on_the_results": {"doubts": ["A lone molecule's first product reacted further as DFT relaxed it, and the layer is of what it became. In a crowded layer that might not happen."]}}, "Si₃N₄": {"form": "a layer of C₂H₃O₂ from AcOH, held by O–Si bonds, in place of some of the face's NH₂ (AcOH + NH₂* → C₂H₃O₂* + NH₃)", "molecules_in_the_cell": 5, "molecules_per_nm2": 4.3, "height_Å": 2.9, "bonds_to_the_face": {"O–Si": {"for_each_molecule": 1.0, "mean_Å": 1.67}}, "hydrogen_bonds": {"the face's N–H to its O": {"for_each_molecule": 0.6, "mean_Å": 2.16}}, "share_of_the_face_hidden_from_above": 0.73, "widest_opening_from_above_Å": 3.4, "widest_opening_with_one_missing_Å": 3.4, "face's_protons_left_in_the_cell": {"N–H": 5}, "energy_of_adding_the_first_eV": {"r²SCAN+rVV10": -0.74, "rev-vdW-DF2": -0.68, "optB88-vdW": -0.79, "HSE06-D3(BJ)": -0.7, "ωB97M-V": -0.77, "spread": "0.11 eV (15%)"}, "loss_by_heat": {"equation": "C₂H₃O₂* + H* → AcOH", "doubts": ["Some of these results are doubtful; see the notes after them."], "note": "In r²SCAN+rVV10 its top is crossed far faster than this, and the rate is set by the escape of what leaves.", "reaction_energy_with_the_by_product_adsorbed_eV": {"r²SCAN+rVV10": 1.95, "rev-vdW-DF2": 1.85, "optB88-vdW": 1.94, "HSE06-D3(BJ)": 1.97, "ωB97M-V": 2.05, "spread": "0.20 eV (10%)"}, "reaction_energy_with_the_by_product_in_the_gas_eV": {"r²SCAN+rVV10": 4.13, "rev-vdW-DF2": 3.84, "optB88-vdW": 4.05, "HSE06-D3(BJ)": 4.16, "ωB97M-V": 4.24, "spread": "0.40 eV (10%)"}, "vibrations": "calculated", "notes_on_the_results": {"doubts": ["One of its bonds parts where no saddle was located, so its saddle is that of another stage.", "Its saddle is very loose, or another motion's.", "The layer is crowded, in that its weakest molecule gains 0.3 eV less than a lone one in r²SCAN+rVV10. Any one molecule's loss can relieve that, so a fast loss may only thin the layer."]}}, "loss_by_H₂": {"equation": "C₂H₃O₂* + H₂ → AcOH + H*", "doubts": ["Some of these results are doubtful; see the notes after them."], "vibrations": "calculated", "notes_on_the_results": {"doubts": ["The layer is crowded, in that its weakest molecule gains 0.3 eV less than a lone one in r²SCAN+rVV10. Any one molecule's loss can relieve that, so a fast loss may only thin the layer."]}}}}, "precursor_on_a_full_layer": {"Mo(110)": {"note": "These take the layer as given, though r²SCAN+rVV10 doesn't show it to stay at 250 or 400 or 550 °C.", "cell": "1.54 nm², with 130 atoms in the slab and its layer, 2×2 k-points and a cutoff of 540 eV", "not_searched": ["No further reaction was searched, since in the learned potential the precursor reacts freely with the face itself."], "whole_molecule": {"held_by": "bonding of its Cl to the face's Mo and bonding of its Mo to an inhibitor's O", "shortest_distances_Å": {"its Mo to an inhibitor's O": 2.19, "its Cl to the face's Mo": 2.52}, "height_of_its_Mo_above_the_undisturbed_layer's_highest_heavy_atom_Å": 0.3, "bader_charge_of_the_bound_molecule_e": -0.99, "binding_energy_eV": {"r²SCAN+rVV10": -2.48, "rev-vdW-DF2": -1.78, "optB88-vdW": -2.01, "spread": "0.70 eV (28%)"}, "vibrations": "estimated", "desorption": {"log10_prefactor_per_second_at_400_C": 18.1, "log10_rate_constant_per_second": {"r²SCAN+rVV10": [-4.6, 0.5, 3.7], "rev-vdW-DF2": [2.2, 5.8, 8.0], "optB88-vdW": [0.0, 4.1, 6.6], "spread": [6.8, 5.3, 4.3]}}}, "fastest_reaction_by_r²SCAN+rVV10_at_400_C": {"equation": "MoCl₅ → its products* (Mo–Cl parted)", "doubts": ["Some of these results are doubtful; see the notes after them."], "sort": "the reaction of a pose as DFT relaxed it", "reaction_energy_eV": {"r²SCAN+rVV10": -2.92, "rev-vdW-DF2": -2.15, "optB88-vdW": -2.39, "spread": "0.77 eV (26%)"}, "vibrations": "estimated", "notes_on_the_results": {"doubts": ["No barrier was found on the path to its product, so its rate is an upper limit.", "That nothing hinders its way from the gas is the learned potential's finding alone."]}}}, "Si₃N₄": {"cell": "1.16 nm², with 125 atoms in the slab and its layer, 1×1 k-points and a cutoff of 540 eV", "not_searched": ["The clean face's reaction MoCl₅ → MoCl₅*, with new covalent bonds wasn't searched here."], "whole_molecule": {"held_by": "bonding of its Mo to an inhibitor's O", "shortest_distances_Å": {"its Mo to an inhibitor's O": 2.23}, "bader_charge_of_the_bound_molecule_e": -0.08, "binding_energy_eV": {"r²SCAN+rVV10": -0.86, "rev-vdW-DF2": -0.73, "optB88-vdW": -0.89, "HSE06-D3(BJ)": -0.87, "spread": "0.16 eV (19%)"}, "vibrations": "estimated", "desorption": {"log10_prefactor_per_second_at_400_C": 19.1, "log10_rate_constant_per_second": {"r²SCAN+rVV10": [11.2, 13.0, "at once"], "rev-vdW-DF2": [12.5, "at once", "at once"], "optB88-vdW": [10.9, 12.7, "at once"], "HSE06-D3(BJ)": [11.1, 12.9, "at once"], "spread": [null, null]}}}, "other_reactions": [{"equation": "[C₂H₃O₂]* + MoCl₅ → Cl* + [C₂H₃O₂]MoCl₄, where the inhibitor's group is in square brackets", "doubts": ["Some of these results are doubtful; see the notes after them."], "r²SCAN+rVV10": {"reaction_energy_with_the_by_product_in_the_gas_eV": -0.04}, "notes_on_the_results": {"doubts": ["Its saddle wasn't followed down to the reactants and the products.", "Other bonds changed too, or an inhibitor was pushed up, and the energies include that."]}}]}}, "precursor_on_a_layer_with_one_molecule_missing": {"Mo(110)": {"note": "These take the layer as given, though r²SCAN+rVV10 doesn't show it to stay at 250 or 400 or 550 °C.", "cell": "1.54 nm², with 123 atoms in the slab and its layer, 2×2 k-points and a cutoff of 540 eV", "not_searched": ["No further reaction was searched, since in the learned potential the precursor reacts freely with the face itself."], "whole_molecule": {"held_by": "bonding of its Mo to an inhibitor's O, bonding of its Cl to the face's Mo and bonding of its Mo to the face's Mo", "shortest_distances_Å": {"its Cl to the face's Mo": 2.54, "its Mo to an inhibitor's O": 2.09}, "height_of_its_Mo_above_the_undisturbed_layer's_highest_heavy_atom_Å": 0.0, "bader_charge_of_the_bound_molecule_e": -1.25, "binding_energy_eV": {"r²SCAN+rVV10": -4.06, "rev-vdW-DF2": -3.1, "optB88-vdW": -3.27, "spread": "0.96 eV (24%)"}, "vibrations": "estimated", "desorption": {"log10_prefactor_per_second_at_400_C": 18.1, "log10_rate_constant_per_second": {"r²SCAN+rVV10": [-19.8, -11.3, -6.0], "rev-vdW-DF2": [-10.5, -4.1, -0.1], "optB88-vdW": [-12.2, -5.4, -1.1], "spread": [9.3, 7.2, 5.9]}}}, "fastest_reaction_by_r²SCAN+rVV10_at_400_C": {"equation": "MoCl₅ → MoCl₄* + Cl*", "doubts": ["Some of these results are doubtful; see the notes after them."], "sort": "scission of its Mo–Cl bond", "reaction_energy_eV": {"r²SCAN+rVV10": -4.58, "rev-vdW-DF2": -4.15, "optB88-vdW": -4.13, "spread": "0.45 eV (10%)"}, "vibrations": "from the clean face and estimated", "notes_on_the_results": {"doubts": ["No barrier was found on the path to its product, so its rate is an upper limit.", "That nothing hinders its way from the gas is the learned potential's finding alone.", "The search moved inhibitors by up to 1.6 Å across the face, and the energies include that. No barrier to those moves was calculated, so the layer may block more than this shows."]}}, "other_reactions": [{"equation": "MoCl₅ → its products* (Mo–Cl parted)", "doubts": ["Some of these results are doubtful; see the notes after them."], "r²SCAN+rVV10": {"reaction_energy_eV": -3.68}, "notes_on_the_results": {"doubts": ["No barrier was found.", "At 400 °C its product mostly falls back.", "That nothing hinders its way from the gas is the learned potential's finding alone."]}}]}, "Si₃N₄": {"cell": "1.16 nm², with 121 atoms in the slab and its layer, 1×1 k-points and a cutoff of 540 eV", "not_searched": ["The clean face's reaction MoCl₅ → MoCl₅*, with new covalent bonds wasn't searched here."], "whole_molecule": {"held_by": "bonding of its Mo to an inhibitor's O and hydrogen bonding of its Cl to the face's H", "shortest_distances_Å": {"its Cl to the face's H": 2.49, "its Mo to an inhibitor's O": 2.12}, "height_of_its_Mo_above_the_undisturbed_layer's_highest_heavy_atom_Å": 0.5, "bader_charge_of_the_bound_molecule_e": -0.15, "binding_energy_eV": {"r²SCAN+rVV10": -1.32, "rev-vdW-DF2": -1.14, "HSE06-D3(BJ)": -1.32}, "vibrations": "estimated", "desorption": {"log10_prefactor_per_second_at_400_C": 19.1, "log10_rate_constant_per_second": {"r²SCAN+rVV10": [6.8, 9.6, 11.3], "rev-vdW-DF2": [8.5, 10.9, 12.4], "optB88-vdW": [6.0, 8.9, 10.8], "HSE06-D3(BJ)": [6.8, 9.6, 11.3], "spread": [2.5, 2.0]}}}, "other_reactions": [{"equation": "[C₂H₃O₂]* + MoCl₅ → Cl* + [C₂H₃O₂]MoCl₄, where the inhibitor's group is in square brackets", "r²SCAN+rVV10": {"reaction_energy_with_the_by_product_in_the_gas_eV": -0.12}}]}}}